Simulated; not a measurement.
{"defect": "interstitial H", "place": "0.3 Å into the Si₀.₅Ge₀.₅ from interface 1, relaxed Si₀.₅Ge₀.₅(001) under SiO₂", "stack": "SiO₂ on relaxed Si₀.₅Ge₀.₅(001)", "series": ["interstitial H beside site 128 in a stack of SiO₂ on relaxed Si₀.₅Ge₀.₅(001), and in stacks of the same bonding, by the channel's share of Ge"], "model": "The clean cell has 212 atoms and is 11.1 × 11.1 Å in the plane. It repeats 18 Å of Si₀.₅Ge₀.₅ and 12 Å of amorphous SiO₂, with no vacuum. In the plane the Si₀.₅Ge₀.₅ has r²SCAN's lattice constant (a = 5.550 Å). The alloy is ordered, but its atoms that bond to the film's anions are all Si, and those that bear H are Ge. Its band edges are those of a 16-atom cell, which in r²SCAN lay within 0.06 eV (about 10% of the gap) of the mean of six random 64-atom ones. The film is one small, fully bonded network of about 2.2 g/cm³, which stands in for the glass. The channel's atoms with one, two and three bonds to O number 5, 2 and 1 at interface 1, and 4, 3 and 2 at interface 2. The cell is one of 48 networks that were annealed by switching bonds under a model of springs, with four H atoms on chosen sorts of site. The learned potential PET-MAD relaxed the lowest, and r²SCAN chose among eight for a low energy, a clean gap, a small field in the channel and a usual density. The cell was aged until 47 anneals and pushes with PET-MAD proposed nothing that r²SCAN put 0.01 eV lower. r²SCAN then relaxed its atoms and its period. A real interface has many local structures, and this is only one.", "method": "Plane-wave PAW DFT in our DFT code, with waves that fade out about a cutoff of 510 eV and end at 561, the one k-point (¼, ¼, ¼) and 0.01 eV of Gaussian smearing. The meta-GGA r²SCAN and the screened hybrid HSE06 each relaxed all the atoms, at a fixed lattice. The learned potential PET-MAD, which knows no charge, relaxed 74 starts near this site and proposed 32 forms. Rough neutral single points, and then the relaxed states' orbitals, suggested which charges could be stable with the Fermi level between about -1.6 and 2.5 eV on HSE06's scale below. No charge past ±4 was tried, nor past ±2 in a cell that differs from the clean one only by an O atom or an added H. r²SCAN relaxed the likeliest forms, and some that were built by rule, with the charge +1, 0 or −1. In each charge that it held, it also relaxed any new form among the lowest two that another learned potential found from those forms and 32 or more distortions. That search had two rounds, whose starts and forms are counted together, repeats included. The second had more and other distortions, and handed up to twice as many forms to r²SCAN. HSE06 relaxed the lowest of them and further starts, with the charge +1, 0 or −1. Each charge's lowest state was then solved again, in every functional, with a free spin and a search for lower electronic states. A charge counts only if it stays at the defect. Its periodic images are removed by this study's own solution of Komsa and Pasquarello's model, with a Gaussian charge and a fitted dipole between layers of calculated permittivity, lined up at the far atoms. As a check, HSE06 relaxed each state again in a cell of twice the area, without that search. A layer's band edges are calculated apart, in the same functional on a k-mesh, and lined up by the potential at its inner atoms. They are the bulk material's, and lack a thin layer's confinement, though a monolayer's are those of the lone sheet. A crystal's have r²SCAN's shift from spin–orbit coupling, which nothing else has, and a glass's lie in the tails of its bands. No energy has vibrations or temperature.", "known_errors": "Against 10 measured levels of dangling bonds at Si and SiC under SiO₂, HSE06 was 0.58 eV off on average (28% of the gap). That failed our check, as it did no better between like cases than predicting no change. On Si its +1/0 levels were on average 0.31 eV too low (28%), and its 0/−1 levels 0.13 eV too high (12%). On SiC those of a C adatom over a second-layer C, which may not be the measured centre, were 2.01 eV too high (62%). Against 46 measured levels of main-group defects in bulk crystals, placed in the middle of such stacks' channels, HSE06 gave a value for 43, and was 0.13 eV off on average (7% of the gap). That missed our marks, but beat predicting no change between like cases. Against 24 measured levels of transition metals placed likewise, HSE06 was 0.18 eV off on average (13% of the gap). That passed our check. Against 9 measured levels in insulators, which are less surely assigned, HSE06 gave a value for 7, and was 0.54 eV off on average (8% of the insulator's calculated gap), mostly too low. That missed our marks, but beat predicting no change between like cases. Against 36 measured valence offsets at insulators, HSE06 was 0.73 eV off on average (36% of their size), mostly too low. That missed our marks, but beat predicting no change between like cases. HSE06's isotropic hyperfine couplings were a median of 22% from 9 measured ones. That missed our marks, but beat predicting no change between like cases. This stack's HSE06 barrier for electrons from Si₀.₅Ge₀.₅ into amorphous SiO₂, as a mean over its interfaces, is 0.82 eV (27%) under one laboratory's measurement. A 4×4 k-mesh moved r²SCAN's formation energies of seven defects by up to 0.03 eV (about 1%) in a stack on Si that is 12 Å wide, and a Si vacancy's by 0.18 eV (about 5%) in one of 11 Å. The search for forms had one round unless the method says two, and it can miss a lower one, above all in a glass. After one round, a harder search put some charge over 0.1 eV lower in r²SCAN in 18 of 70 random defects, by 0.55 eV on average (19% of those formation energies) and up to 1.3. After two, a third round did so in 8 of 50 others, by 0.47 eV on average (23% of those formation energies) and up to 1.0. A state with fewer than two unpaired electrons had our DFT code's light search for lower electronic states, and its standard one lowered none of 180 such states. In 139 defects, VASP's r²SCAN levels on the same structures differed by 0.02 eV on average (0.8% of the first layer's HSE06 gap).", "conventions": "Edges, levels and orbitals count from each functional's own valence edge of Si₀.₅Ge₀.₅, where that layer comes nearest to the defect. A formation energy has the Fermi level there, and exchanges atoms with H₂ molecules. Atoms keep their numbers in the clean stack. The near atoms' places count from the defect's centre, with z across the layers. Each is at its periodic image nearest that, so a bond may cross the cell's edge. An IAO charge is an atom's charge in our DFT code's intrinsic atomic orbitals. A distortion includes any shift of whole layers against each other, which so small a cell can exaggerate.", "band_edges_eV": {"HSE06": {"Si₀.₅Ge₀.₅": {"valence": 0.0, "conduction": 0.93}, "amorphous SiO₂": {"valence": -4.28, "conduction": 3.2}}, "HISS": {"Si₀.₅Ge₀.₅": {"valence": 0.0, "conduction": 1.18}, "amorphous SiO₂": {"valence": -4.83, "conduction": 3.71}}, "TASK": {"Si₀.₅Ge₀.₅": {"valence": 0.0, "conduction": 0.9}, "amorphous SiO₂": {"valence": -4.03, "conduction": 4.47}}, "r²SCAN": {"Si₀.₅Ge₀.₅": {"valence": 0.0, "conduction": 0.6}, "amorphous SiO₂": {"valence": -3.65, "conduction": 2.71}}, "G₀W₀ from HSE06, in the bulk crystal, on HSE06's scale, with no like correction to the defect's levels": {"known_error": "G₀W₀'s edges aren't shown to be better than the hybrids'. It has no vertex terms or vibrations, its gap of Si is 1.41 eV, or 26% over the 1.12 measured at room temperature, and a start from r²SCAN made seven crystals' gaps 6 to 15% narrower.", "Si₀.₅Ge₀.₅": {"valence": -0.55, "conduction": 0.62}}}, "lowest held charges as the Fermi level rises through the gap of Si₀.₅Ge₀.₅": {"HSE06": ["+1", "−1"], "HISS": ["+1", "−1"], "TASK": ["+1", "−1"], "r²SCAN": ["+1", "−1"]}, "charge_transition_levels": [{"charges": "+1/0", "eV": {"HSE06": 0.76, "HISS": 0.95, "TASK": 0.59, "r²SCAN": 0.53}, "against Si₀.₅Ge₀.₅": {"in the gap": ["HSE06", "HISS", "TASK", "r²SCAN"]}, "in_HSE06": {"both_charges_can_be_the_lowest": false, "mass_weighted_distortion_angstrom_root_u": 4.5, "note": "The two charges differ in their bonds, so the distortion and any relaxation energy include that rebonding, which may have a barrier.", "from the edges of Si₀.₅Ge₀.₅, eV": {"over_valence": 0.76, "under_conduction": 0.17}, "from the edges of amorphous SiO₂, eV": {"over_valence": 5.04, "under_conduction": 2.43}, "at the fixed atoms of charge 0": {"vertical_level_eV": -0.2, "relaxation_energy_eV": 0.96}, "eV in a cell of twice the area": 0.75}}, {"charges": "+1/−1", "eV": {"HSE06": 0.56, "HISS": 0.79, "TASK": 0.37, "r²SCAN": 0.34}, "against Si₀.₅Ge₀.₅": {"in the gap": ["HSE06", "HISS", "TASK", "r²SCAN"]}, "in_HSE06": {"both_charges_can_be_the_lowest": true, "mass_weighted_distortion_angstrom_root_u": 7.5, "note": "The two charges differ in their bonds, so the distortion and any relaxation energy include that rebonding, which may have a barrier.", "from the edges of Si₀.₅Ge₀.₅, eV": {"over_valence": 0.56, "under_conduction": 0.37}, "from the edges of amorphous SiO₂, eV": {"over_valence": 4.84, "under_conduction": 2.64}, "eV in a cell of twice the area": 0.57}}, {"charges": "0/−1", "eV": {"HSE06": 0.36, "HISS": 0.62, "TASK": 0.15, "r²SCAN": 0.14}, "against Si₀.₅Ge₀.₅": {"in the gap": ["HSE06", "HISS", "TASK", "r²SCAN"]}, "in_HSE06": {"both_charges_can_be_the_lowest": false, "mass_weighted_distortion_angstrom_root_u": 8.1, "note": "The two charges differ in their bonds, so the distortion and any relaxation energy include that rebonding, which may have a barrier.", "from the edges of Si₀.₅Ge₀.₅, eV": {"over_valence": 0.36, "under_conduction": 0.57}, "from the edges of amorphous SiO₂, eV": {"over_valence": 4.64, "under_conduction": 2.84}, "eV in a cell of twice the area": 0.38}}], "U = E(q+1) + E(q−1) − 2E(q), in eV, by q": {"0": {"HSE06": -0.4, "HISS": -0.33, "TASK": -0.44, "r²SCAN": -0.39}}, "charge_states": [{"charge": "+1", "formation_energy_eV": {"HSE06": 0.68, "HISS": 0.53, "r²SCAN": 0.81}, "in_HSE06": {"net_spin_moment_mu_B": 0, "atoms": [{"atom": "H213", "bonds_angstrom": {"Si128": 1.611, "Si98": 1.635}, "bond_angles_degrees": [141.7], "iao_charge": -0.19}, {"atom": "Si98", "bonds_angstrom": {"O189": 1.631, "H213": 1.635, "Si90": 2.364, "Ge95": 2.402}, "bond_angles_degrees": [90.3, 101.5, 107.2, 113.8, 117.0, 120.9], "iao_charge": 0.79, "iao_charge_in_the_clean_stack": 0.5}, {"atom": "Si128", "bonds_angstrom": {"O179": 1.583, "O183": 1.599, "H213": 1.611, "Si101": 2.31}, "bond_angles_degrees": [97.1, 101.6, 103.6, 111.7, 119.0, 119.3], "iao_charge": 1.25, "iao_charge_in_the_clean_stack": 0.97}], "new_bonds_angstrom": {"Si98–H213": 1.63, "Si128–H213": 1.61}, "broken_bonds_angstrom": {"Si98–Si128": 3.07}, "largest_move_of_a_host_atom_angstrom": {"within 5 Å": 0.39, "beyond": 0.11}, "included_correction_for_periodic_images_eV": 0.07, "near_atoms_angstrom": {"H213": [-0.12, -0.24, -0.21], "Si128": [0.26, -1.54, 0.68], "Si98": [-1.39, 0.53, -0.87], "O179": [0.76, -0.91, 2.04], "O189": [-2.15, 1.11, 0.45], "O183": [-1.17, -2.24, 0.84], "Ge95": [0.1, 2.03, -2.02], "Si101": [1.8, -2.44, -0.78], "O143": [2.22, 2.28, 0.28], "Si119": [1.28, 0.28, 3.01], "O193": [0.13, 1.4, 3.0], "Si90": [-2.65, -1.08, -2.07], "Si133": [-3.09, 0.68, 1.72], "Si94": [2.89, -0.85, -2.09], "O150": [2.67, 0.83, 2.41], "Si85": [1.5, 0.54, -3.41], "Si117": [-2.58, -2.33, 1.65]}}, "change of HSE06's formation energy in a cell of twice the area, eV": 0.01, "higher_forms_without_the_electronic_search": {"r²SCAN": [{"eV_higher": 0.37, "net_spin_moment_mu_B": 0, "new_bonds_angstrom": {"Si101–H213": 1.62, "Si128–H213": 1.54}, "broken_bonds_angstrom": {"Si101–Si128": 3.09}}, {"eV_higher": 0.51, "net_spin_moment_mu_B": 0, "new_bonds_angstrom": {"Ge95–H213": 1.7, "Si98–H213": 1.57}, "broken_bonds_angstrom": {"Ge95–Si98": 3.24}}, {"eV_higher": 0.78, "net_spin_moment_mu_B": 0, "new_bonds_angstrom": {"Si98–H213": 1.66, "Si101–O179": 1.64, "Si119–Si128": 2.34, "Si128–H213": 1.61}, "broken_bonds_angstrom": {"Si98–Si128": 3.03, "Si101–Si128": 3.07, "Si119–O179": 3.2}}, {"eV_higher": 0.81, "net_spin_moment_mu_B": 0, "new_bonds_angstrom": {"O143–H213": 1.01}}, {"eV_higher": 1.25, "net_spin_moment_mu_B": 0, "new_bonds_angstrom": {"O179–H213": 0.99}}]}}, {"charge": "0", "formation_energy_eV": {"HSE06": 1.44, "HISS": 1.48, "r²SCAN": 1.34}, "in_HSE06": {"net_spin_moment_mu_B": 1, "atoms": [{"atom": "H213", "bonds_angstrom": {"Si128": 1.49}, "iao_charge": -0.19}, {"atom": "Si98", "bonds_angstrom": {"O189": 1.648, "Si90": 2.36, "Ge95": 2.416}, "bond_angles_degrees": [116.8, 117.1, 120.4], "iao_charge": 0.55, "iao_charge_in_the_clean_stack": 0.5}, {"atom": "Si128", "bonds_angstrom": {"H213": 1.49, "O179": 1.617, "O183": 1.626, "Si101": 2.313}, "bond_angles_degrees": [105.1, 107.4, 108.7, 108.8, 112.0, 114.6], "iao_charge": 1.14, "iao_charge_in_the_clean_stack": 0.97}], "new_bonds_angstrom": {"Si128–H213": 1.49}, "broken_bonds_angstrom": {"Si98–Si128": 3.47}, "largest_move_of_a_host_atom_angstrom": {"within 5 Å": 0.9, "beyond": 0.17}, "hirshfeld_spins": {"Si98": 0.43}, "hyperfine_couplings_MHz": [{"atom": "Si98", "isotope": "Si-29", "isotropic": -333.0, "principal_values": [-440.3, -280.4, -278.3]}, {"atom": "Si90", "isotope": "Si-29", "isotropic": -54.5, "principal_values": [-61.2, -52.3, -50.2]}, {"atom": "Si85", "isotope": "Si-29", "isotropic": -40.0, "principal_values": [-48.1, -36.4, -35.7]}, {"atom": "O189", "isotope": "O-17", "isotropic": -32.1, "principal_values": [-47.0, -25.0, -24.2]}], "localised_orbitals": [{"eV": -0.17, "spin": "up", "filling": 1.0, "share_on_the_near_atoms": 0.62, "largest_shares": {"Si98": 0.36, "Ge95": 0.06}}], "included_correction_for_periodic_images_eV": 0.0, "near_atoms_angstrom": {"H213": [0.0, 0.0, 0.0], "Si128": [0.24, -1.32, 0.65], "Si98": [-1.86, 0.91, -0.98], "O189": [-2.16, 1.04, 0.63], "O183": [-1.2, -2.06, 0.8], "O179": [0.85, -1.06, 2.13], "Ge95": [0.05, 1.99, -1.97], "Si101": [1.75, -2.41, -0.73], "O143": [2.22, 2.3, 0.27], "Si119": [1.3, 0.21, 3.02], "O193": [0.1, 1.28, 3.04], "Si90": [-2.66, -1.04, -2.06], "Si94": [2.88, -0.88, -2.08], "O150": [2.65, 0.83, 2.39], "Si133": [-3.13, 0.64, 1.86], "Si85": [1.49, 0.54, -3.38], "Si117": [-2.56, -2.29, 1.65]}}, "change of HSE06's formation energy in a cell of twice the area, eV": 0.0, "higher_forms_without_the_electronic_search": {"r²SCAN": [{"eV_higher": 0.12, "net_spin_moment_mu_B": 1, "new_bonds_angstrom": {"Si128–H213": 1.51}, "broken_bonds_angstrom": {"Si98–Si128": 2.85}}, {"eV_higher": 0.16, "net_spin_moment_mu_B": 1, "new_bonds_angstrom": {"Si98–H213": 1.49}, "broken_bonds_angstrom": {"Si98–Si128": 3.59}}, {"eV_higher": 0.19, "net_spin_moment_mu_B": 1, "new_bonds_angstrom": {"Si98–H213": 1.48}, "broken_bonds_angstrom": {"Si90–Si98": 3.49}}, {"eV_higher": 0.22, "net_spin_moment_mu_B": 1, "new_bonds_angstrom": {"Ge102–H213": 1.53}, "broken_bonds_angstrom": {"Ge91–Ge102": 3.33}}, {"eV_higher": 0.35, "net_spin_moment_mu_B": 1, "new_bonds_angstrom": {"Si90–H213": 1.66}}, {"eV_higher": 0.39, "net_spin_moment_mu_B": 1, "new_bonds_angstrom": {"Si128–H213": 1.69}}, {"eV_higher": 1.09, "net_spin_moment_mu_B": 1, "new_bonds_angstrom": {"O143–H213": 0.99}}]}}, {"charge": "−1", "formation_energy_eV": {"HSE06": 1.8, "HISS": 2.1, "r²SCAN": 1.48}, "in_HSE06": {"net_spin_moment_mu_B": 0, "atoms": [{"atom": "H213", "bonds_angstrom": {"Si98": 1.52}, "iao_charge": -0.19}], "new_bonds_angstrom": {"Si98–H213": 1.52}, "largest_move_of_a_host_atom_angstrom": {"within 5 Å": 0.66, "beyond": 0.19}, "included_correction_for_periodic_images_eV": 0.03, "near_atoms_angstrom": {"Si128": [0.04, -1.12, 0.53], "Si98": [-1.1, 0.75, -0.31], "H213": [-0.62, 1.84, 0.63], "O179": [0.84, -0.9, 1.94], "O183": [-1.22, -2.1, 0.9], "Ge95": [0.12, 1.94, -2.02], "O189": [-2.68, 0.84, 0.32], "Si101": [1.66, -2.27, -0.75], "O143": [2.21, 2.3, 0.24], "Si119": [1.3, 0.25, 2.95], "Si90": [-2.43, -0.91, -1.95], "O193": [0.13, 1.35, 3.07], "Si94": [2.91, -0.85, -2.12], "O150": [2.69, 0.89, 2.41], "Si133": [-3.31, 0.56, 1.77], "Si85": [1.55, 0.55, -3.45], "Si117": [-2.62, -2.32, 1.66]}}, "change of HSE06's formation energy in a cell of twice the area, eV": 0.02, "higher_forms_without_the_electronic_search": {"HSE06": [{"eV_higher": 0.12, "net_spin_moment_mu_B": 0, "new_bonds_angstrom": {"Si101–H213": 1.52}, "broken_bonds_angstrom": {"Ge93–Si101": 2.89}}], "r²SCAN": [{"eV_higher": 0.05, "net_spin_moment_mu_B": 0, "new_bonds_angstrom": {"Si98–H213": 1.78}}, {"eV_higher": 0.15, "net_spin_moment_mu_B": 0, "new_bonds_angstrom": {"Si101–H213": 1.52}, "broken_bonds_angstrom": {"Ge93–Si101": 2.87}}, {"eV_higher": 0.21, "net_spin_moment_mu_B": 0, "new_bonds_angstrom": {"Si94–H213": 1.58}, "broken_bonds_angstrom": {"Ge86–Si94": 2.77}}, {"eV_higher": 0.28, "net_spin_moment_mu_B": 0, "new_bonds_angstrom": {"Ge102–H213": 1.54}, "broken_bonds_angstrom": {"Ge91–Ge102": 3.14}}, {"eV_higher": 1.48, "net_spin_moment_mu_B": 0, "new_bonds_angstrom": {"O143–H213": 0.98}, "broken_bonds_angstrom": {"Si103–O143": 3.06}}]}}], "agreement_of_the_functionals": {"formation_energies_of_one_sign": "3 of 3"}, "run_times": ["r²SCAN relaxation in our DFT code (212 atoms): 49 s on 16 vCPUs (AMD EPYC).", "search of the defect's forms with the learned potential PET-MAD, 2 runs (213 atoms): 336 to 498 s each on 16 vCPUs (AMD EPYC).", "r²SCAN single point with a search for lower states in our DFT code (212 atoms): 142 s on 16 vCPUs (AMD EPYC).", "r²SCAN rough single points on the proposed forms in our DFT code, 8 runs (213 atoms): 70 to 148 s each on 16 vCPUs (AMD EPYC, AMD EPYC 9755, Intel Xeon 6975P-C).", "r²SCAN relaxation in our DFT code, 40 runs (212 to 213 atoms): 11 to 23 s each on one H100.", "relaxations with a learned potential, and not DFT, 6 runs (213 atoms): 7 to 14 s each on one shared H100.", "r²SCAN single point with a search for lower states in our DFT code, 4 runs (213 atoms): 11 to 13 s each on one H100.", "HSE06 relaxation in our DFT code (212 atoms): 384 s on 16 vCPUs (AMD EPYC).", "HSE06 single point with a search for lower states in our DFT code, 5 runs (212 to 213 atoms): 33 to 37 s each on one H100.", "HSE06 relaxation in our DFT code, 7 runs (213 to 425 atoms): 15 to 81 s each on one H100.", "HISS single point with a search for lower states in our DFT code, 3 runs (213 atoms): 48 s each on one H100.", "HISS single point with a search for lower states in our DFT code (212 atoms): 56 s on one H200.", "TASK single point with a search for lower states in our DFT code, 3 runs (213 atoms): 11 to 14 s each on one H100.", "TASK single point with a search for lower states in our DFT code (212 atoms): 108 s on 16 vCPUs (AMD EPYC).", "HSE06 relaxation in our DFT code (424 atoms): 531 s on 60 vCPUs (AMD EPYC)."]}